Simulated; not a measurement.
{"formula": "VMnRh2", "space_group": "P4/mmm", "property": "electric field gradients and quadrupole couplings", "method": {"name": "r²SCAN", "program": "dft", "known_error": "In our tests on 74 crystals, none a known magnet or with a U, 83 quadrupole couplings lay typically 10% from the measured ones, but small ones can be far off, and in four salts with nearly degenerate d orbitals Fe's Mössbauer splittings were mostly 1.6 to 3 times too large."}, "notes": ["The gradients are for atoms at rest. Vzz is the tensor's principal value of largest size. A coupling is the size of eQVzz/h, for the isotope's tabulated quadrupole moment Q (Stone, IAEA, INDC(NDS)-0833, 2021).", "The gradients are those of the magnetic state, whose order, uneven filling of the orbitals or slight distortion can give a site a gradient or an asymmetry that the structure's symmetry forbids. Where it makes a site's atoms differ, the largest is given. An NQR line leaves out the hyperfine field of that order, which would split it.", "The remaining notes are on the crystal's structure and ground state.", "r²SCAN can give a metal moments that are too large, or that the real one lacks, and can choose the wrong order."], "caution": "Some of these results are doubtful; see the notes after them.", "structure": {"cell": {"a": 3.91, "c": 3.568}, "sites": [["V", "1a", 0, 0, 0], ["Mn", "1c", 0.5, 0.5, 0], ["Rh", "2e", 0, 0.5, 0.5]], "relaxed_in": "r²SCAN", "starting_structure": "a calculated one from the Open Quantum Materials Database"}, "values": {"sites": {"V": {"Vzz_1e21_V_per_m2": 2.11, "asymmetry": 0.0, "Vzz_axis": "along c", "isotope": "51V", "quadrupole_coupling_size_MHz": 2.65, "highest_NQR_line_MHz": 0.567}, "Mn": {"Vzz_1e21_V_per_m2": -0.21, "asymmetry": 0.0, "isotope": "55Mn", "quadrupole_coupling_size_MHz": 1.65, "highest_NQR_line_MHz": 0.496}, "Rh": {"Vzz_1e21_V_per_m2": 4.43, "asymmetry": 0.62}}}, "ground_state": {"method": "r²SCAN", "program": "dft", "energy_above_hull_meV_per_atom": 60, "magnetic_order": "ferrimagnetic"}, "notes_on_the_results": {"notes": ["By Löwdin's projections, V's d orbitals hold 3.81 electrons, and dxy + dx²−y² − (dxz + dyz)/2 − dz² is +0.20, with z along the axis of Vzz. These counts move charge from anions to cations, so they compare only between sites with like neighbours, and to about 0.03 electron. A positive imbalance makes Vzz more positive, but uneven p orbitals, which aren't counted, often outweigh it.", "At Mn and Rh, a coarser mesh of k-points may change the gradient by up to a quarter, or by 0.04 × 10²¹ V/m² where it is small."]}, "run_times": {"this_property": ["r²SCAN single point with electric field gradients, 2 runs (4 atoms, spin-polarised): 37 s (7,168 k-points) and 86 s (17,600 k-points) on 16 vCPUs (AMD EPYC).", "r²SCAN single point (4 atoms, 3,744 k-points, spin-polarised): 77 s on 4 vCPUs (AMD EPYC).", "Together these used 38 vCPU-minutes."]}}